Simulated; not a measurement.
{"formula": "NaAgNpS3", "space_group": "P2_1/m", "property": "band gap", "method": {"name": "HSE06, without phonons or spin–orbit coupling", "program": "dft", "known_error": "We have no test on such magnets, and in our tests on four magnetic dioxides of actinides HSE06 missed the measured gap by 0.3 eV on average."}, "notes": ["Whether the gap is direct is judged in the zone of the magnetic cell, which is twice as large as the crystal's primitive cell and folds its bands.", "Spin–orbit coupling, which is left out, splits a partly filled f shell, and may change this gap markedly.", "The remaining notes are on the crystal's structure and ground state.", "A partly filled 5f shell has several states in r²SCAN, and a calculation can end in one that is up to 0.1 eV per atom above the lowest, with another gap and another ranking of the magnetic orders.", "The ground state's moments on neptunium are the spins alone, without the orbital moments that spin–orbit coupling brings. The real moments on neptunium, and their order, may be quite different, or they may vanish.", "r²SCAN puts the filled 5f levels of neptunium too high and the empty ones too low, so the real gap may be much wider than r²SCAN's.", "r²SCAN can choose the wrong magnetic order, or give one to a crystal that really has none."], "structure": {"cell": {"a": 7.177, "b": 4.075, "c": 10.018, "beta": 102.12}, "sites": [["Na", "2e", 0.1341, 0.25, 0.1688], ["Ag", "2e", 0.8576, 0.25, 0.4394], ["Np", "2e", 0.3675, 0.25, 0.8224], ["S", "2e", 0.0117, 0.25, 0.6911], ["S", "2e", 0.5171, 0.25, 0.3141], ["S", "2e", 0.7187, 0.25, 0.0073]], "relaxed_in": "r²SCAN", "starting_structure": "a calculated one from the Alexandria database"}, "values": {"band_gap_eV": 1.95, "gap_type": "indirect", "least_direct_gap_eV": 2.1, "band_gap_with_spin_orbit_eV": null}, "ground_state": {"method": "r²SCAN", "program": "dft", "energy_above_hull_meV_per_atom": 20, "band_gap_eV": 0.95, "band_gap_with_spin_orbit_eV": 0.88, "magnetic_order": "antiferromagnetic"}, "notes_on_the_results": {"notes": ["HSE06 with spin–orbit coupling isn't set up here for magnets. The change that the coupling makes in r²SCAN would leave a gap of 1.88 eV, but what it does to this partly filled shell there needn't hold in HSE06."]}, "run_times": {"this_property": ["HSE06 single point with band energies (24 atoms, 15 k-points, bands at 11 k-points, spin-polarised): 22 min on 16 vCPUs (Intel Xeon).", "HSE06 single point with band energies (24 atoms, 15 k-points, bands at 11 k-points, spin-polarised): 11 min on 32 vCPUs (Intel Xeon).", "PBEsol+U single point, 2 runs (24 atoms, 6 k-points, spin-polarised): 36 to 77 s each on 4 vCPUs (Intel Xeon).", "PBEsol+U search for the lowest filling of the orbitals (24 atoms, 6 k-points, spin-polarised, light settings): 5.9 min on 4 vCPUs (Intel Xeon).", "Together these used 12 vCPU-hours."]}}